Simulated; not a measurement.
{"formula": "Mg2Mo3O8", "space_group": "P6_3mc", "property": "point defect", "of": {"defect": "Mg on Mo's site"}, "method": {"name": "HSE06 supercell at one k-point, with the atoms held where r²SCAN left them after a search in PBEsol, and corrected for its size", "program": "VASP 6.6.1, with our DFT code for the band gap and the permittivities, and pydefect 0.10.1 for the correction", "known_error": "This sort of defect wasn't checked systematically, but donors' levels deeper than 0.1 eV were 0.3 eV from measured ones on average, and anion vacancies' 0.5 eV."}, "notes": ["Charges from +2 to −2 were calculated, in a supercell of 78 atoms whose images lie 9.9 Å apart. There, at one mean-value k-point, away from Γ, VASP relaxed twelve defect structures with PBEsol, and then, with r²SCAN, the best at each charge that the defect held. A relaxation stops, often at its first step in the second functional, once it is predicted to gain under 4 meV more in the first or 8 meV in the second, and that gain is counted. One that runs out of steps may have up to 50 meV left. The size correction (after Kumagai and Oba) uses a static permittivity of 6.8 to 13.8 by axis.", "This Mg has no valence electron left to give once the defect's charge is −2, so at 0 the further holes are on the host's atoms, some of which may have formed a new bond. Only the nearest neighbours are listed, so longer bonds may be left out.", "In such a compound of Mo, HSE06's gap may be too wide as well as too narrow, and the levels' depths err with it.", "The remaining notes are on the crystal's structure and ground state.", "The gap in r²SCAN is typically 20 to 30% too narrow, by our tests."], "caution": "Some of these results are doubtful; see the notes after them.", "values": {"host_band_gap_eV": 2.98, "stable_charges": null, "transition_levels": [{"charges": "0/-1", "above_valence_band_eV": null, "below_conduction_band_eV": null}]}, "structure": {"cell": {"a": 5.754, "c": 9.923}, "sites": [["Mg", "2b", "1/3", "2/3", 0], ["Mg", "2b", "1/3", "2/3", 0.4355], ["Mo", "6c", 0.1455, 0.8545, 0.6968], ["O", "2a", 0, 0, 0.0543], ["O", "2b", "1/3", "2/3", 0.8024], ["O", "6c", 0.1674, 0.8326, 0.3138], ["O", "6c", 0.4875, 0.5125, 0.5806]], "relaxed_in": "r²SCAN", "starting_structure": "a measured one from the Crystallography Open Database"}, "ground_state": {"method": "r²SCAN", "program": "our DFT code", "energy_above_hull_meV_per_atom": 0, "magnetic_order": "none"}, "notes_on_the_results": {"notes": ["VASP then ran HSE06 on three of the defect's structures and on the perfect cell, with the atoms held. Those are the states that were stable in r²SCAN or might become so, and the hybrid hasn't tested any other charge. The valence-band top is the perfect cell's highest level, moved by r²SCAN's step from its k-point to the true top, and the gap of 3.0 eV is HSE06's by our DFT code.", "The study in r²SCAN has these doubts. At a charge of −1, but for the move of the conduction-band bottom to HSE06's, electrons are bound hardly more deeply than in the perfect crystal, if at all, and may lie on the host. So that charge isn't counted. Whether a charge more negative than 0 is stable isn't known, since that turns on an energy that this method can't give. The hybrid ran only on its structures, so a level beside a charge of −1 isn't settled here either.", "As the Fermi level rises through the gap, the defect's charge seems to go from 0 to −1. (0/−1) isn't settled, and came out 2.14 eV above the valence-band top and 0.84 eV below the conduction-band bottom. No positive state was found to be stable in the gap.", "Counting from the valence-band top, the study from r²SCAN's energies, in the same gap, has (0/−1) at 2.08 eV; (−1/−2) at 2.93 eV. Not all of that study's levels are settled.", "At a charge of −1, with one unpaired electron and 74% of the atoms' spin on two Mo, it has 6 O at 1.99 to 2.10 Å, where Mo had 6 O at 1.95 to 2.15 Å, and lies 0.3 Å off the site. At a charge of 0, it has 6 O at 1.97 to 2.18 Å, where Mo had 6 O at 1.95 to 2.15 Å, and lies 0.4 Å off the site.", "Not every starting structure settled in the search for a distortion that traps a hole at a charge of −2, so a lower state at a charge of −1 may have been missed."]}, "run_times": {"this_property": ["Our DFT code, r²SCAN single point (26 atoms, 48 k-points): 14 s on 4 vCPUs (Intel Xeon).", "Our DFT code, HSE06 single point with band energies (26 atoms, 48 k-points, bands at 1 k-point): 59 s on 16 vCPUs (AMD EPYC).", "Our DFT code, r²SCAN single point with band energies (26 atoms, 75 k-points, bands at 4 k-points): 21 s on 4 vCPUs (Intel Xeon).", "Our DFT code, r²SCAN DFPT Γ-point phonons, permittivity and Born charges with their ground state (26 atoms, 75 k-points, further k-points of its own for the field's response): 3.0 min on 16 vCPUs (Intel Xeon).", "pydefect, finite-size charge corrections, 15 runs: 2 to 3 s each on 4 vCPUs, summing to 43 s.", "Its runs, timed or not, include those on the perfect crystal, and the semilocal search for the defect's structures."]}}